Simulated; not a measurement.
{"formula": "Sr2CrN3", "space_group": "P-1", "property": "point defect", "of": {"defect": "O on N's site", "site": ["N", "2i", 0.4003, 0.8377, 0.909]}, "method": {"name": "HSE06 supercell at one k-point, with the atoms held where r²SCAN left them after a search in PBEsol, and corrected for its size", "program": "VASP 6.6.1, with our DFT code for the band gap and the permittivities, and pydefect 0.10.1 for the correction", "known_error": "Twenty donors' levels were 0.13 eV from measured ones on average, but the eight deeper than 0.1 eV were 0.3 off and the worst 1.2."}, "notes": ["Only the nearest neighbours are listed, so longer bonds may be left out."], "caution": "Some of these results are doubtful; see the notes after them.", "values": {"host_band_gap_eV": 1.95, "stable_charges": null, "transition_levels": [{"charges": "+1/0", "above_valence_band_eV": null, "below_conduction_band_eV": null}]}, "structure": {"cell": {"a": 5.716, "b": 5.952, "c": 6.644, "alpha": 72.94, "beta": 67.99, "gamma": 64.38}, "sites": [["Sr", "2i", 0.0839, 0.1851, 0.1699], ["Sr", "2i", 0.3416, 0.557, 0.3032], ["Cr", "2i", 0.3617, 0.0575, 0.6819], ["N", "2i", 0.1327, 0.3542, 0.7372], ["N", "2i", 0.3089, 0.9163, 0.4923], ["N", "2i", 0.4003, 0.8377, 0.909]], "relaxed_in": "r²SCAN", "starting_structure": "a measured one from the Crystallography Open Database"}, "ground_state": {"method": "r²SCAN", "program": "our DFT code", "energy_above_hull_meV_per_atom": 0, "magnetic_order": "none"}, "notes_on_the_results": {"notes": ["Charges from +1 to −1 were calculated, in a supercell of 60 atoms whose images lie 9.5 Å apart. There, at one mean-value k-point, away from Γ, VASP relaxed ten defect structures with PBEsol, and then, with r²SCAN, the best at each charge that the defect held. A relaxation stops, often at its first step in the second functional, once it is predicted to gain under 4 meV more in the first or 8 meV in the second, and that gain is counted. One that runs out of steps may have up to 50 meV left. The size correction (after Kumagai and Oba) uses a static permittivity of 14.7 to 16.5 by axis. Of three sites it is on the one that is lowest at a charge of +1, by 0.04 and 0.47 eV in PBEsol. Its other charges were started only there, and on another site its levels may differ.", "VASP then ran HSE06 on two of the defect's structures and on the perfect cell, with the atoms held. Those are the states that were stable in r²SCAN or might become so, and the hybrid hasn't tested any other charge. The valence-band top is the perfect cell's highest level, moved by r²SCAN's step from its k-point to the true top, and the gap of 2.0 eV is HSE06's by our DFT code.", "As the Fermi level rises through the gap, the defect's charge seems to go from +1 to 0. (+1/0) isn't settled, and came out 0.47 eV above the valence-band top and 1.48 eV below the conduction-band bottom. No negative state was found to be stable in the gap.", "Counting from the valence-band top, the study from r²SCAN's energies, in the same gap, has (+1/0) at 1.05 eV.", "At a charge of +1, it has 1 Cr at 1.76 Å, where N had 1 Cr at 1.70 Å. At a charge of 0, with one unpaired electron, it has 1 Cr at 1.84 Å, where N had 1 Cr at 1.70 Å.", "At a charge of 0, HSE06 leaves a force of 0.9 eV/Å, net of any in the perfect cell, on an atom, so that state might gain up to some tenths of an eV by relaxing.", "At a charge of 0 the host's own atoms have taken moments in the hybrid, which the runs without spin lack. That can make it far too stable, so these levels and energies can't be trusted. At a charge of −1 the extra electrons spread widely from each of the search's usual starting structures that settled in PBEsol, whose conduction band lies too low. So three distorted starting structures were relaxed again at a k-point where that band lies 0.24 eV higher. None gave a settled structure with those electrons localised in the gap. A DX centre isn't ruled out.", "The remaining notes are on the crystal's structure and ground state.", "At its size, the gap in r²SCAN is typically 20 to 40% too narrow, by our tests, and can be under half the real one."]}, "run_times": {"this_property": ["Our DFT code, r²SCAN single point (12 atoms, 48 k-points): 9 s on 4 vCPUs (AMD EPYC).", "Our DFT code, HSE06 single point with band energies (12 atoms, 100 k-points, bands at 6 k-points): 2.6 min on 16 vCPUs (AMD EPYC).", "Our DFT code, r²SCAN single point with band energies (12 atoms, 100 k-points, bands at 4 k-points): 16 s on 4 vCPUs (AMD EPYC).", "Our DFT code, r²SCAN DFPT Γ-point phonons, permittivity and Born charges with their ground state (12 atoms, 120 k-points, further k-points of its own for the field's response): 59 s on 16 vCPUs (AMD EPYC).", "pydefect, finite-size charge corrections, 11 runs: 2 s each on 4 vCPUs (Intel Xeon), summing to 22 s.", "Its runs, timed or not, include those on the perfect crystal, and the semilocal search for the defect's structures."]}}